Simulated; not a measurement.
{"formula": "Cr3O8", "space_group": "Pnnm", "property": "relaxed structure and formation energy", "method": {"name": "r²SCAN+U (U = 1 eV on Cr)", "program": "dft", "known_error": "On oxides and halides with a U in our tests, it missed measured formation enthalpies by 0.03 eV per atom and volumes by 1% on average. Its competing phases and elements may have used any of our builds. Put on one zero, their energies agreed within 0.13 meV per atom in nine of ten, but about one magnetic run in fifty ended in another state."}, "notes": ["A learned potential took the relaxation's first steps, and DFT finished it. No distortion of lower symmetry was looked for, except any that an order of spins or orbitals brings, so the crystal may be unstable against one.", "The hull is built from a list of measured and predicted phases of these elements, in the same method. Most of those were relaxed by a learned potential and then loosely by DFT, which in a few left the potential's cell as it was.", "The energies of the metals with a U, and of O₂, F₂ and Cl₂, each have a shift that is fitted to measured formation enthalpies.", "A label such as Cr1 counts that element's sites, in the structure's order.", "The formation energy is relative to Cr's fitted energy and O₂'s fitted energy.", "r²SCAN+U can choose the wrong magnetic order, or give one to a crystal that really has none."], "caution": "Some of these results are doubtful; see the notes after them.", "values": {"formation_energy_eV_per_atom": -1.652, "energy_above_hull_meV_per_atom": 54, "band_gap_eV": 0.36, "gap_is_direct": false, "least_direct_gap_eV": 0.39, "density_g_per_cm3": 3.08, "volume_Å3_per_atom": 13.9, "magnetic_order": "ferromagnetic", "kind_of_order_is_decided_in_this_method": true, "net_moment_μB_per_formula_unit": 2.0, "dimensions_of_bonding": 3, "is_polar": false, "nearest_neighbours_Å": {"Cr–O": 1.55}, "neighbours": {"Cr1": "6 O (4 at 1.87 and 2 at 1.93 Å) [CrO₆ octahedron]", "Cr2": "4 O (1 at 1.55, 1 at 1.66 and 2 at 1.69 Å) [CrO₄ tetrahedron]", "O1": "2 Cr at 1.66 and 1.93 Å (138° apart)", "O2": "1 Cr at 1.55 Å", "O3": "2 Cr at 1.69 and 1.87 Å (140° apart)"}, "shortest_distances_of_other_pairs_Å": {"Cr–Cr": 3.35}, "lowest_mixture_of_other_formulas": [{"formula": "Cr5O12", "space_group": "Pbcn", "share_of_atoms": 0.927, "formation_energy_eV_per_atom": -1.84, "structure_is_from": "the Materials Project"}, {"formula": "O2", "share_of_atoms": 0.073}], "energy_above_that_mixture_meV_per_atom": 54}, "structure": {"cell": {"a": 7.147, "b": 7.988, "c": 5.355}, "sites": [["Cr", "2a", 0, 0, 0], ["Cr", "4g", 0.3042, 0.3195, 0], ["O", "4g", 0.0971, 0.2259, 0], ["O", "4g", 0.4636, 0.1876, 0], ["O", "8h", 0.1743, 0.943, 0.246]], "relaxed_in": "r²SCAN+U (U = 1 eV on Cr)", "before_relaxation": {"source": "a calculated one from the Alexandria database", "space_group": "Pnnm", "cell": {"a": 7.4, "b": 8.153, "c": 5.436}, "sites": [["Cr", "2a", 0, 0, 0], ["Cr", "4g", 0.3078, 0.3152, 0], ["O", "4g", 0.1042, 0.223, 0], ["O", "4g", 0.4634, 0.1823, 0], ["O", "8h", 0.1698, 0.9379, 0.2463]]}}, "notes_on_the_results": {"notes": ["Through its 6 O, Cr1 shares corners with 6 Cr (Cr–O–Cr 138 to 140°). Through its 4 O, Cr2 shares corners with 3 Cr (Cr–O–Cr 138 to 140°).", "Another structure of this formula, one from the Materials Project in space group C2/m, lies 12 meV per atom above the crystal.", "Occupations of the d shells' natural orbitals, out of 1 for each spin, with U = 1 eV on Cr: Cr1, majority 0.94 × 2, 0.41, 0.40, 0.35 and minority 0.33, 0.31, 0.20, 0.14, 0.13; Cr2, majority 0.47, 0.46, 0.45, 0.43, 0.42 and minority 0.45, 0.42, 0.41 × 2, 0.40.", "The electrons with a U may settle in several states, and this is the lowest that a search found in this cell.", "The band gap is indirect, from Γ to a point near k = (0.34, 0.05, 0). Both edges of the gap belong to the majority spin. The least direct gap within one spin lies at Γ. Here k is in the reciprocal axes of the conventional cell.", "In our tests on oxides of tetravalent or pentavalent Cr, so narrow a gap in r²SCAN with a U was typically a quarter of HSE06's. So it may be several times too narrow, though the only one that we could set against measurement was too wide."]}, "run_times": {"relaxation_and_ground_state": ["The learned potential PET-OMat, first guess at the structure, which DFT may not use (22 atoms): 16 s on 4 vCPUs (AMD EPYC).", "r²SCAN+U single point, 12 runs (22 atoms): from 8 s (72 k-points, light settings) to 62 s (45 k-points, spin-polarised) on 4 vCPUs (AMD EPYC), summing to 4.6 min.", "r²SCAN+U single point, 18 runs (spin-polarised): from 9 s (22 atoms, 72 k-points, light settings) to 3.1 min (88 atoms, 48 k-points) on 16 vCPUs (AMD EPYC), summing to 9.3 min.", "r²SCAN+U search for the lowest filling of the orbitals, 2 runs (22 atoms, 12 k-points, spin-polarised, light settings): 15 s to 6.3 min each on 4 vCPUs (AMD EPYC).", "r²SCAN+U relaxation, 3 runs (spin-polarised): from 25 s (22 atoms, 60 k-points, 8 steps) to 54 s (44 atoms, 32 k-points, 5 steps) on 16 vCPUs (AMD EPYC), summing to 2.1 min.", "r²SCAN+U single point with band energies, 2 runs (22 atoms, 192 k-points, spin-polarised): 29 s (bands at 39 k-points) and 42 s (bands at 112 k-points) on 16 vCPUs (AMD EPYC).", "Together these used 4.1 vCPU-hours."]}}